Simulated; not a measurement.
{"formula": "LaVO4", "space_group": "P2_1/c", "property": "Seebeck coefficient against doping and temperature", "of": {"carriers": "holes"}, "method": {"name": "Boltzmann equation at a constant relaxation time, on HSE06's bands with spin–orbit coupling, as our own script fitted them to its levels and r²SCAN's", "program": "The DFT code and BoltzTraP2 26.3.1"}, "notes": ["BoltzTraP2 interpolated the bands from 127 k-points that symmetry leaves distinct, and misses further points near the edges by about 2 meV.", "Each mass is that of one parabolic band with as many holes and the same conductivity or Seebeck coefficient.", "The values without an axis are for grains of all orientations side by side. In so low a symmetry the axes are the conductivity's principal ones, which are found anew at each doping and temperature.", "While one sign of carrier conducts, the coefficient depends on how the relaxation time changes with energy, and not on its length. The second set of values has scattering in proportion to the density of states, which in doped crystals missed measurements by more, nearly always falling short, and sometimes had the wrong sign.", "Doping only moves the Fermi level in the static crystal's bands, which is crude at 10²¹ per cm³. Phonon drag and polarons are left out, and whether the crystal can be so doped or so heated isn't calculated.", "The remaining notes are on the crystal's structure and ground state.", "A real form can lie above another if it is made at high pressure or temperature. DFT can also misrank two forms, as r²SCAN puts rutile above anatase, and hcp Co above bcc.", "In our tests on thirteen oxides of pentavalent V, the gap in r²SCAN was from 13% narrower than the measured one to 30% wider, and more often wider."], "caution": "Some of these results are doubtful; see the notes after them.", "structure": {"cell": {"a": 6.724, "b": 7.29, "c": 8.4, "beta": 125.73}, "sites": [["La", "4e", 0.1756, 0.1564, 0.2781], ["V", "4e", 0.3138, 0.6649, 0.1988], ["O", "4e", 0.1116, 0.6562, 0.6141], ["O", "4e", 0.1814, 0.0016, 0.7541], ["O", "4e", 0.3424, 0.6054, 0.0181], ["O", "4e", 0.391, 0.2202, 0.1183]], "relaxed_in": "r²SCAN", "starting_structure": "a measured one from the Crystallography Open Database"}, "values": {"net_doping_per_cm3": [1e+18, 1e+19, 1e+20, 1e+21], "seebeck_coefficient_microvolt_per_K": {"300 K": [658, 461, 269, 112], "600 K": [758, 560, 362, 173], "900 K": [806, 607, 409, 214]}, "seebeck_coefficient_with_scattering_by_density_of_states_microvolt_per_K": {"300 K": [573, 375, 184, 27], "600 K": [684, 486, 289, 104], "900 K": [745, 547, 349, 157]}, "seebeck_coefficient_by_axis_microvolt_per_K": {"best conducting": {"300 K": [643, 446, 254, 99], "600 K": [748, 550, 353, 166], "900 K": [800, 602, 404, 210]}, "second": {"300 K": [665, 468, 276, 111], "600 K": [752, 554, 356, 163], "900 K": [791, 592, 394, 196]}, "third": {"300 K": [690, 493, 303, 144], "600 K": [791, 593, 395, 204], "900 K": [839, 641, 443, 248]}}, "conductivity_over_relaxation_time_1e18_per_ohm_m_s": {"300 K": [0.0075, 0.074, 0.71, 5.2], "600 K": [0.004, 0.04, 0.39, 3.2], "900 K": [0.0026, 0.026, 0.26, 2.3]}, "conductivity_over_relaxation_time_by_axis_1e18_per_ohm_m_s": {"best conducting": {"300 K": [0.011, 0.11, 1.0, 6.5], "600 K": [0.0052, 0.051, 0.5, 4.0], "900 K": [0.0033, 0.033, 0.32, 2.8]}, "second": {"300 K": [0.0083, 0.083, 0.8, 6.2], "600 K": [0.0044, 0.044, 0.43, 3.6], "900 K": [0.0028, 0.028, 0.27, 2.4]}, "third": {"300 K": [0.0033, 0.033, 0.32, 2.9], "600 K": [0.0023, 0.023, 0.23, 2.0], "900 K": [0.0017, 0.017, 0.17, 1.6]}}, "fermi_level_below_the_valence_band_top_eV": {"300 K": [-0.13, -0.07, -0.01, 0.07], "600 K": [-0.35, -0.23, -0.11, 0.02], "900 K": [-0.58, -0.4, -0.23, -0.04]}, "conductivity_mass_in_electron_masses": {"300 K": [3.8, 3.8, 4.0, 5.4], "600 K": [7.1, 7.1, 7.3, 8.7], "900 K": [11, 11, 11, 12]}, "seebeck_mass_in_electron_masses": {"300 K": [3.6, 3.6, 3.7, 4.1], "600 K": [3.9, 3.9, 3.9, 3.8], "900 K": [3.7, 3.7, 3.7, 3.6]}, "highest_power_factor_over_relaxation_time_1e10_W_per_m_K2_s": {"300 K": 7.2, "600 K": 9.7, "900 K": 10}, "doping_at_that_power_factor_per_cm3": {"300 K": 5e+20, "600 K": 8e+20, "900 K": 1e+21}, "seebeck_coefficient_at_that_power_factor_microvolt_per_K": {"300 K": 154, "600 K": 188, "900 K": 214}, "gap_of_these_bands_eV": 5.15}, "ground_state": {"method": "r²SCAN", "program": "dft", "energy_above_hull_meV_per_atom": 10, "magnetic_order": "none"}, "notes_on_the_results": {"notes": ["The bands are r²SCAN's, corrected by a fit to HSE06's own levels at 36 k-points. Near the edges the fit misses a point that is left out of it by about 4 meV, on average.", "The bands have a gap of 5.15 eV, against a gap of 3.94 eV in r²SCAN with spin–orbit coupling. HSE06 places f bands only roughly, so these results would be unreliable if the narrow f bands of La lay near a band edge, which this calculation doesn't tell.", "Within 0.3 eV of their top, the valence bands have maxima at the zone-boundary point k = (0.5, 0, 0) (one valley), at the zone-boundary point k = (0, 0.5, 0.5) (one valley, 0.11 eV lower), at the zone-boundary point k = (0.5, 0, −0.5) (one valley, 0.16 eV lower) and at the zone-boundary point k = (0.5, 0.5, 0) (one valley, 0.28 eV lower). Here k is in the reciprocal axes of the conventional cell. Valleys with a barrier of under 15 meV between them count as one.", "The highest power factor is sought among the dopings of 10¹⁷ to 10²¹ per cm³ that give the coefficient the carriers' own sign, and leave the Fermi level within 0.5 eV of the gap. At 900 K it is still rising at one of those limits.", "The remaining notes are on the crystal's structure and ground state.", "The crystal lies 10 meV per atom above another structure of this formula, one from the Materials Project in space group I4_1/amd."], "on_the_method": {"known_error": "In our only tests with gaps over 1 eV in r²SCAN, on three oxides and TiCoSb, whose gaps reach 2.2 eV, it fell short of all 14 measured coefficients, typically by a third."}}, "run_times": {"this_property": ["r²SCAN+SOC single point with band energies, 5 runs (24 atoms, 36 k-points): from 23 s (bands at 6 k-points) to 61 s (bands at 46 k-points) on 16 vCPUs, summing to 3.6 min.", "Gaussian-process model of a hybrid's correction to the bands, 3 runs: 1 to 3 s each on 4 vCPUs (AMD EPYC), summing to 5 s.", "HSE06+SOC single point with band energies, 3 runs (24 atoms, 12 k-points, light settings): from 88 s (bands at 9 k-points) to 2.9 min (bands at 12 k-points) on 32 vCPUs (AMD EPYC), summing to 6.3 min.", "BoltzTraP2, band interpolation and Boltzmann transport (24 atoms, 25 bands, 127 irreducible k-points): 8 s on 4 vCPUs (AMD EPYC).", "BoltzTraP2, band interpolation and search for valleys (24 atoms, 25 bands, 127 irreducible k-points): 3 s on 4 vCPUs (AMD EPYC).", "Together these used 4.3 vCPU-hours."]}}